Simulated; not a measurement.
{"formula": "Gd2TiO5", "space_group": "Pnma", "property": "phonon spectrum", "method": {"name": "harmonic phonons by finite displacements in r²SCAN", "program": "The DFT code for the forces and phonopy 4.13 for the interpolation, with our own scripts for the force constants and sums", "known_error": "In our tests of r²SCAN on magnetic insulators, mostly with a U, the highest optical frequency at Γ, without any longitudinal shift, was typically 1% from the measured one and at worst 35% (17 crystals), and the entropy, which lacks the spins' part, up to 22% too low (4)."}, "notes": ["The force constants are from frozen waves at 8 distinct wavevectors, on a superlattice that is at least 7 Å across.", "Its magnetic state has less symmetry than its space group, as has any distortion that comes with it, which can split modes, and where it makes two kinds of one named point, the softer is listed.", "The LO–TO splitting is from Born charges and ε∞ found by perturbation theory with PBEsol, on the crystal as relaxed in PBEsol, so the longitudinal modes and the highest frequency are less sure than the rest.", "On a superlattice under 10 Å across the displacements may be off by 5% or more, since it has few of the long waves on which they rest.", "The sums over the modes are given whether or not the crystal survives to each temperature, and leave out anharmonicity, thermal expansion and the spins' part.", "The forces are those of its calculated ferrimagnetic order at 0 K.", "An instability between the calculated wavevectors could be missed, as could a weak one to a uniform strain.", "The Debye temperature is that of a Debye spectrum with the same mean frequency, and can lie far from the usual one, which rests on the sound waves.", "The dispersion's lines are in the reciprocal axes of the conventional cell, and run from Γ up to the wave that doubles the primitive cell. A point with * is interpolated, which is least sure for the lowest branches, and can make a real mode imaginary. At ζ = 0 the longitudinal modes have their shift for that direction. On a superlattice under 10 Å across, a low mode with * can be off by half or more, as one was in our test of HfVGe. The moments make some equivalent directions unlike. Each line is only one of those, and its indices don't say which. Only the lowest and the highest modes are listed, and … stands for the rest.", "Wavevectors q are in the reciprocal axes of the conventional cell.", "The remaining notes are on the crystal's structure and ground state.", "A crystal with this formula and space group has been made, but this one began from another, predicted structure, and needn't have the same arrangement of atoms.", "In a wide-gap oxide of Ti, V, Nb, Ta, Mo or W, the gap in r²SCAN is typically 0 to 15% below the measured edge of absorption, by our tests.", "r²SCAN can choose the wrong magnetic order, or give one to a crystal that really has none."], "caution": "The crystal's structure or ground state is in some doubt; see the notes after the results.", "values": {"has_imaginary_modes": false, "highest_frequency_cm-1": 797, "optical_frequencies_at_gamma_cm-1": [40, 54, 58, 69, 70, 70, 73, 82, 86, 94, 95, 102, 109, 112, 112, 112, 126, 127, 142, 143, 147, 157, 159, 160, 167, 171, 171, 173, 181, 181, 190, 199, 204, 228, 229, 240, 260, 266, 281, 281, 286, 291, 301, 303, 310, 316, 319, 320, 332, 343, 346, 350, 351, 353, 363, 364, 369, 375, 376, 386, 387, 393, 396, 403, 409, 430, 430, 431, 446, 448, 452, 453, 454, 460, 470, 480, 486, 492, 511, 511, 540, 557, 557, 569, 580, 613, 617, 628, 643, 732, 767, 770, 797], "frequencies_at_zone_boundary_cm-1": {"q = (0, 0, 1/2)": [26, 26, 35, 35, 58, 58, 66, 66, 70, 70, 75, 75, 96, 96, 106, 106, 112, 112, 115, 115, 138, 138, 155, 155, 160, 160, 166, 166, 172, 172, 176, 176, 190, 190, 204, 204, 230, 230, 252, 252, 272, 272, 284, 284, 307, 307, 312, 312, 312, 312, 327, 327, 346, 346, 351, 351, 358, 358, 374, 375, 376, 376, 390, 390, 393, 393, 423, 423, 430, 430, 443, 443, 452, 452, 456, 456, 477, 477, 488, 488, 511, 511, 533, 533, 557, 557, 595, 595, 617, 617, 637, 637, 769, 769, 794, 794], "q = (0, 1/2, 1/2)": [35, 35, 58, 58, 62, 62, 75, 75, 111, 111, 114, 114, 117, 117, 138, 138, 142, 142, 151, 151, 169, 169, 176, 176, 177, 177, 191, 191, 204, 204, 206, 207, 229, 229, 232, 232, 247, 247, 258, 258, 313, 313, 314, 314, 326, 326, 336, 336, 341, 341, 345, 345, 352, 352, 354, 354, 371, 372, 384, 384, 393, 393, 412, 412, 415, 415, 415, 415, 439, 439, 462, 462, 466, 466, 472, 472, 475, 475, 479, 479, 515, 515, 535, 535, 568, 568, 570, 570, 621, 621, 624, 624, 764, 764, 767, 767], "q = (0, 1/2, 0)": [36, 36, 56, 56, 64, 64, 75, 75, 111, 111, 115, 115, 116, 116, 139, 139, 145, 145, 148, 148, 164, 164, 175, 175, 184, 184, 189, 189, 203, 203, 214, 214, 220, 220, 233, 233, 249, 249, 261, 261, 309, 309, 316, 316, 330, 330, 332, 332, 335, 335, 344, 344, 355, 355, 361, 361, 370, 370, 380, 380, 395, 395, 413, 413, 414, 414, 414, 414, 438, 438, 461, 461, 465, 465, 472, 472, 474, 474, 481, 481, 515, 515, 535, 535, 569, 569, 569, 569, 621, 621, 624, 624, 764, 764, 767, 767], "q = (1/2, 0, 0)": [46, 46, 55, 55, 57, 57, 64, 64, 67, 67, 81, 81, 91, 91, 107, 107, 111, 111, 137, 137, 150, 150, 160, 160, 165, 165, 172, 172, 173, 173, 175, 175, 189, 189, 194, 194, 216, 216, 247, 247, 269, 269, 282, 282, 293, 293, 311, 312, 314, 314, 333, 333, 352, 352, 361, 361, 363, 363, 370, 370, 392, 392, 396, 396, 406, 406, 407, 407, 416, 416, 433, 433, 447, 447, 462, 462, 470, 470, 490, 490, 522, 522, 544, 544, 552, 552, 596, 596, 613, 613, 668, 668, 745, 745, 787, 787], "q = (1/2, 0, 1/2)": [48, 48, 48, 48, 59, 59, 65, 65, 76, 76, 77, 77, 92, 92, 111, 111, 114, 114, 120, 121, 154, 154, 160, 160, 164, 164, 172, 172, 176, 176, 180, 180, 186, 186, 189, 189, 229, 229, 236, 236, 269, 269, 281, 281, 294, 294, 311, 311, 315, 316, 332, 332, 361, 361, 362, 362, 362, 362, 362, 362, 391, 391, 392, 392, 406, 406, 407, 407, 420, 420, 430, 430, 453, 453, 460, 460, 474, 474, 481, 481, 522, 522, 552, 552, 554, 554, 585, 585, 622, 622, 657, 657, 751, 751, 786, 786], "q = (1/2, 1/2, 1/2)": [48, 48, 48, 48, 74, 74, 74, 74, 110, 110, 110, 110, 130, 130, 130, 130, 149, 149, 149, 149, 171, 171, 171, 171, 194, 194, 194, 194, 197, 197, 197, 197, 226, 226, 226, 226, 256, 256, 256, 256, 312, 312, 312, 312, 332, 333, 333, 333, 345, 345, 345, 345, 357, 357, 357, 357, 381, 381, 381, 381, 400, 400, 400, 400, 407, 407, 407, 407, 443, 443, 443, 443, 468, 468, 468, 468, 487, 487, 487, 487, 528, 528, 528, 528, 571, 571, 571, 571, 623, 623, 623, 623, 766, 766, 766, 766], "q = (1/2, 1/2, 0)": [49, 49, 49, 49, 73, 73, 73, 73, 111, 111, 111, 111, 129, 129, 129, 129, 149, 149, 149, 149, 172, 172, 172, 172, 192, 192, 192, 192, 199, 199, 199, 199, 227, 227, 227, 227, 254, 254, 254, 254, 313, 313, 313, 313, 334, 334, 334, 334, 344, 344, 344, 344, 356, 356, 356, 356, 382, 382, 382, 382, 398, 398, 398, 398, 408, 408, 408, 408, 443, 443, 443, 443, 468, 468, 468, 468, 487, 487, 487, 487, 528, 528, 528, 528, 571, 571, 571, 571, 623, 623, 623, 623, 766, 766, 766, 766]}, "dispersion_cm-1": {"(ζ, 0, 0)": {"ζ = 0": [0, 0, 0, 40, 54, 58, 69, 70, 70, 73, 82, 86, 94, 95, 102, 109, 112, "…", 666, 732, 770, 777, 797], "ζ = 1/4*": [27, 34, 46, 48, 59, 60, 62, 68, 69, 69, 74, 84, 86, 97, 99, "…", 671, 736, 758, 783, 793], "ζ = 1/2": [46, 46, 55, 55, 57, 57, 64, 64, 67, 67, 81, 81, 91, 91, 107, 107, 111, 111, 137, 137, 150, 150, "…", 596, 596, 613, 613, 668, 668, 745, 745, 787, 787]}, "(0, ζ, 0)": {"ζ = 0": [0, 0, 0, 40, 54, 58, 69, 70, 70, 73, 82, 86, 94, 95, 104, 109, 112, "…", 685, 732, 767, 770, 797], "ζ = 1/4*": [50, 51, 54, 62, 68, 76, 78, 82, 83, 99, 99, 107, 110, 116, 118, "…", 656, 726, 734, 772, 778], "ζ = 1/2": [36, 36, 56, 56, 64, 64, 75, 75, 111, 111, 115, 115, 116, 116, 139, 139, 145, 145, 148, 148, 164, 164, 175, 175, "…", 569, 569, 621, 621, 624, 624, 764, 764, 767, 767]}, "(0, 0, ζ)": {"ζ = 0": [0, 0, 0, 40, 54, 58, 70, 70, 70, 73, 82, 86, 94, 95, 102, 109, 112, "…", 643, 767, 770, 784, 797], "ζ = 1/4*": [13, 18, 27, 39, 48, 60, 70, 70, 70, 71, 78, 85, 90, 98, 101, "…", 641, 768, 769, 788, 797], "ζ = 1/2": [26, 26, 35, 35, 58, 58, 66, 66, 70, 70, 75, 75, 96, 96, 106, 106, 112, 112, 115, 115, 138, 138, 155, 155, "…", 595, 617, 617, 637, 637, 769, 769, 794, 794]}}, "density_of_states": {"bin_width_cm-1": 40, "percent_of_modes": [0, 8, 8, 7, 9, 6, 3, 6, 10, 9, 7, 7, 5, 4, 2, 3, 1, 0, 2, 2]}, "mean_frequency_cm-1": 326, "mean_frequency_by_element_cm-1": {"Gd": 129, "Ti": 327, "O": 404}, "debye_temperature_of_the_mean_frequency_K": 625, "widest_gap_cm-1": 39, "branch_groups": [{"branches": 92, "range_cm-1": [0, 685], "kinetic_energy_percent": {"O": 61, "Gd": 26, "Ti": 13}}, {"branches": 4, "range_cm-1": [724, 797], "kinetic_energy_percent": {"O": 92}}], "zero_point_energy_meV_per_atom": 60.6, "vibrational_free_energy_meV_per_atom": {"50 K": 60, "100 K": 58, "200 K": 47, "298 K": 29, "600 K": -65, "1000 K": -247}, "vibrational_entropy_J_per_K_mol_atoms": {"50 K": 2.0, "100 K": 6.1, "200 K": 14.6, "298 K": 21.8, "600 K": 37.1, "1000 K": 49.3}, "isochoric_heat_capacity_J_per_K_mol_atoms": {"50 K": 3.7, "100 K": 8.6, "200 K": 16.1, "298 K": 19.8, "600 K": 23.4, "1000 K": 24.4}, "isochoric_specific_heat_at_298_K_J_per_g_K": 0.358, "mean_on_site_force_constant_N_per_m": {"Gd": 208, "Ti": 377, "O": 178}, "rms_displacement_along_one_axis_at_298_K_Å": {"Gd": 0.08, "Ti": 0.072, "O": 0.089}, "rms_displacement_along_one_axis_at_0_K_Å": {"Gd": 0.033, "Ti": 0.039, "O": 0.057}, "rms_displacement_by_axis_at_298_K_Å": {"Gd": {"a": 0.09, "b": 0.065, "c": 0.082}, "Ti": {"a": 0.079, "b": 0.06, "c": 0.075}, "O": {"a": 0.094, "b": 0.081, "c": 0.091}}}, "structure": {"cell": {"a": 7.558, "b": 3.632, "c": 15.633}, "sites": [["Gd", "4c", 0.1237, 0.25, 0.2398], ["Gd", "4c", 0.1444, 0.25, 0.5743], ["Ti", "4c", 0.1407, 0.25, 0.9178], ["O", "4c", 0.2675, 0.25, 0.8195], ["O", "4c", 0.356, 0.25, 0.9864], ["O", "4c", 0.3912, 0.25, 0.4555], ["O", "4c", 0.391, 0.25, 0.1703], ["O", "4c", 0.4161, 0.25, 0.6476]], "relaxed_in": "r²SCAN", "starting_structure": "a calculated one from the Alexandria database"}, "ground_state": {"method": "r²SCAN", "program": "dft", "energy_above_hull_meV_per_atom": 46, "magnetic_order": "ferrimagnetic", "kind_of_order_is_decided_in_this_method": false}, "notes_on_the_results": {"notes": ["The optical frequencies at Γ are without the shift of the longitudinal modes, which takes none above the highest.", "The zone's boundary is listed only where a wave doubles the cell. The softest mode there has 71% of its kinetic energy on Gd, 17% on O and 13% on Ti, and moves the atoms mostly along a.", "The remaining notes are on the crystal's structure and ground state.", "The crystal lies 46 meV per atom above another structure of this formula, one from the Materials Project in space group Pnma too but with its atoms arranged differently.", "The magnetic order is undecided, since the lowest states are too close to rank with confidence.", "The gap depends on the order: in r²SCAN and on the same k-points, another state, with opposed spins and no net moment, has a gap that is 0.05 eV wider."]}, "run_times": {"this_property": ["r²SCAN single point, 513 runs (spin-polarised): from 40 s (32 atoms, 48 k-points) to 3.4 min (64 atoms, 24 k-points) on 16 vCPUs, summing to 15 h.", "PBEsol single point (32 atoms, 30 k-points, spin-polarised): 65 s on 4 vCPUs (AMD EPYC).", "PBEsol single point (32 atoms, 96 k-points, spin-polarised): 49 s on 16 vCPUs (AMD EPYC).", "PBEsol relaxation (32 atoms, 30 k-points, spin-polarised, 8 steps): 40 s on 16 vCPUs (AMD EPYC).", "PBEsol single point with band energies, 2 runs (32 atoms, 96 k-points, spin-polarised): 44 s (bands at 10 k-points) and 79 s (bands at 69 k-points) on 16 vCPUs (AMD EPYC).", "PBEsol DFPT permittivity and Born charges with their ground state (32 atoms, 36 k-points, further k-points of its own for the field's response, spin-polarised): 2.9 min on 16 vCPUs (AMD EPYC).", "phonopy, phonon spectrum and thermal properties from given force constants (32 atoms): 10 s on 4 vCPUs (AMD EPYC).", "phonopy, phonon density of states from given force constants (32 atoms): 4 s on 4 vCPUs (AMD EPYC).", "phonopy, phonon dispersion from given force constants (32 atoms): 3 s on 4 vCPUs (AMD EPYC).", "Together these used 242 vCPU-hours."]}}